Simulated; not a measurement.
{"formula": "Rb2Li14Pb3O14", "space_group": "Immm", "property": "point defect", "of": {"defect": "Sb on Pb's site", "site": ["Pb", "2c", 0.5, 0.5, 0]}, "method": {"name": "r²SCAN supercell at one k-point, searched from several starting structures in PBEsol, relaxed in VASP, given its energies by single points in our DFT code, corrected for its size, and set against HSE06's band edges", "program": "VASP 6.6.1 for the supercells' structures, with our DFT code for their energies, our DFT code for the band edges and the permittivity, and pydefect 0.10.1 for the correction", "known_error": "Twenty donors' levels were 0.15 eV from measured ones on average, but the seven deeper than 0.1 eV were 0.4 off and the worst 1.4; formation energies were 0.5 eV off for Schottky and Frenkel pairs, nearly all in halides, and a like calculation of neutral oxygen vacancies was 0.8 eV off. All those tests but the oxygen vacancies' had VASP's energies for the supercells, and not our DFT code's. The cells weren't relaxed again in our DFT code, which would usually change the energies only slightly."}, "notes": ["Charges from +1 to −1 were calculated, in a supercell of 132 atoms whose images lie 10.8 Å apart. There, at one mean-value k-point, away from Γ, VASP relaxed twelve defect structures with PBEsol, and then, with r²SCAN, the best at each charge that the defect held. A relaxation stops, often at its first step in the second functional, once it is predicted to gain under 4 meV more in the first or 8 meV in the second, and that gain is counted. One that runs out of steps may have up to 50 meV left. The size correction (after Kumagai and Oba) uses a static permittivity of 8.5 to 14.4 by axis. Of two sites it is on the one that is lowest at a charge of +1, by 0.00 eV in PBEsol. Its other charges were started only there, and on another site its levels may differ.", "Only the nearest neighbours are listed, so longer bonds may be left out. In such a compound of Pb, HSE06's gap may be too wide as well as too narrow, and the levels' depths err with it. The edges' error also passes into the formation energies of charged states, and of those with a shallow or localised carrier.", "The remaining notes are on the crystal's structure and ground state.", "The gap in r²SCAN is typically 20 to 30% too narrow, by our tests."], "caution": "Some of these results are doubtful; see the notes after them.", "values": {"host_band_gap_eV": 3.42, "stable_charges": [1, 0], "further_charges_may_be_stable": true, "transition_levels": [{"charges": "+1/0", "above_valence_band_eV": null, "below_conduction_band_eV": null}], "formation_energy_with_fermi_level_at_valence_band_top_eV": {"+1": -1.52, "0": null}, "formation_energy_with_fermi_level_in_mid_gap_eV": 0.19, "growth_for_these_energies": {"favours_the_defect": "most", "chemical_potentials_from_elements_at_0_K_eV": {"Sb": -4.32, "Pb": -1.09}, "in_equilibrium_with": ["solid Li₂O from the Materials Project", "solid PbO from the Materials Project", "solid RbLi₆SbO₆ (structure by analogy)"]}, "unpaired_electrons": {"+1": 0, "0": 1}}, "structure": {"cell": {"a": 7.27, "b": 7.958, "c": 12.837}, "sites": [["Rb", "4e", 0.2671, 0, 0], ["Li", "4g", 0, 0.3421, 0], ["Li", "8l", 0, 0.3547, 0.2688], ["Li", "16o", 0.2273, 0.344, 0.1345], ["Pb", "2c", 0.5, 0.5, 0], ["Pb", "4i", 0, 0, 0.228], ["O", "4f", 0.2048, 0.5, 0], ["O", "8l", 0, 0.187, 0.3728], ["O", "8l", 0, 0.2184, 0.1289], ["O", "8m", 0.2915, 0, 0.2497]], "relaxed_in": "r²SCAN", "starting_structure": "a calculated one from the Materials Project"}, "ground_state": {"method": "r²SCAN", "program": "our DFT code", "energy_above_hull_meV_per_atom": 0, "magnetic_order": "none"}, "notes_on_the_results": {"notes": ["Aligned by the mean electrostatic potential, HSE06's valence-band top lies 0.65 eV below r²SCAN's, and its conduction-band bottom 0.22 eV above r²SCAN's, whose gap is 2.55 eV with the supercell's settings. These values leave out spin–orbit coupling, which widens the ground state's gap by 0.02 eV. Unless it is said below, a deep level stays put while those edges move, so its depth changes by that edge's shift.", "The formation energies and levels are from single points in our DFT code with r²SCAN, at the same k-point, on the structures that VASP relaxed: the perfect cell's and the defect's at charges of +1, 0 and −1, and also as the trapped electron distorts it. The elements' energies are our DFT code's too, as the chemical potentials are. The structures, the spins, the orbitals that decide which states count and the relaxation that follows a capture are VASP's. So are r²SCAN's own gap and band edges above.", "It isn't known whether the defect can turn negative.", "At a charge of +1, it has 6 O at 2.00 to 2.03 Å, where Pb had 6 O at 2.15 to 2.21 Å. At a charge of 0 the defect has the localised electron. 28% of its orbital is on one Pb, with 54% in all on four O nearby. The Pb's 6 bonds to O, of 2.12 to 2.49 Å, lengthen by between 0.06 and 0.25 Å.", "The following capture's numbers are only for information, and aren't settled, since the energy of one of its two charges isn't. At a charge of 0 the defect can capture a hole from the valence-band top, which frees 2.47 eV. The atoms then move, by 2.3 amu^½ Å in mass-weighted distance, and give 1.08 eV to phonons, so the emission peaks at 1.40 eV. Of that relaxation, 0.30 eV is the correction for the cell's size, mostly for the ions' polarisation beyond it. The motion and its forces are only those within the cell. By the forces that set off that motion, the phonons' mean energy is 65 meV, and so the Huang–Rhys factor is 17. That makes the band 0.62 eV wide at half its height in the cold, and 0.68 eV at 300 K. The two states' parabolas cross 0.45 eV up, which is the classical barrier to capture without light. Any error in HSE06's gap passes into these energies.", "At a charge of −1 the extra electrons spread widely from each of the search's usual starting structures that settled in PBEsol, whose conduction band lies too low. So four distorted starting structures were relaxed again at a k-point where that band lies 0.26 eV higher. None gave a settled structure with those electrons localised in the gap. A DX centre isn't ruled out.", "At a charge of 0 the electron is loosely trapped. In our tests such ones came out up to 1.1 eV deeper than in HSE06, so that charge's energy and levels aren't settled.", "These numbers aren't settled, and are only for information. With the Fermi level at the valence-band top, the formation energy came out at 0.95 eV at a charge of 0. A localised carrier's energy is from an orbital of the distorted cell without it, and moves with its band edge from r²SCAN to HSE06. Counted from the valence-band top, the runs put the level (+1/0) at 2.47 eV.", "O₂ is taken as no richer than at 1000 K and 1 bar, and all else is at 0 K. With the Fermi level less than 1.52 eV above the valence-band top its energy is below zero, so it would form until it had pushed the Fermi level back."]}, "run_times": {"this_property": ["Our DFT code, r²SCAN single point (33 atoms, 32 k-points): 19 s on 4 vCPUs (AMD EPYC).", "Our DFT code, HSE06 single point with band energies (33 atoms, 32 k-points, bands at 2 k-points): 2.3 min on 16 vCPUs (AMD EPYC).", "Our DFT code, r²SCAN single point with band energies (33 atoms, 4×4×4 k-mesh, bands at 4 k-points): 7 s on 16 vCPUs (AMD EPYC).", "Our DFT code, r²SCAN DFPT Γ-point phonons, permittivity and Born charges with their ground state (33 atoms, 48 k-points, further k-points of its own for the field's response): 89 s on 16 vCPUs (AMD EPYC).", "pydefect, finite-size charge corrections, 18 runs: 2 to 5 s each on 4 vCPUs, summing to 46 s.", "Our DFT code, r²SCAN single point, 5 runs (132 atoms, 1 k-point): from 34 s to 2.0 min (spin-polarised, charged cell) on 4 vCPUs (Intel Xeon), summing to 6.4 min.", "Our DFT code, r²SCAN single point with band energies (33 atoms, 4×4×4 k-mesh, bands at 14 k-points): 33 s on 4 vCPUs (Intel Xeon).", "Its runs, timed or not, include those on the perfect crystal, and any on an element, but not those behind its hull of competing phases."]}}